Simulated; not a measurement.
{"film": "RuAl", "face": "RuAl(110)", "precursor": "Ru(tmm)(CO)3", "co_reactants": ["AlH(CH3)2"], "abbreviations": {"tmm": "trimethylenemethane, C4H6"}, "about": "A calculated cycle of thermal atomic layer deposition (ALD), in growth on one face of the film itself, so it says nothing of nucleation on another material. Its values are calculated, and use a measurement only where they say so. The precursor and the process may never have been tried, and volatility wasn't calculated. * marks an adsorbed species, (g) a gas and (s) a solid. Formulas show which atoms are joined, and no multiple bonds.", "caveat": "In rev-vdW-DF2's tests of this slab with Cl, CO and an adatom, a finer k-mesh than the energies' moved an energy of adsorption by up to 0.007 eV (0.4%), a wider cell (where the site was the same) by 0.01 eV (0.6%), and more held layers by 0.05 eV (2.7%), where the percentages are of those energies' mean size. The clean slab has no moment in rev-vdW-DF2, but r²SCAN+rVV10 has a magnetic state that is 1 meV an atom lower, which isn't used.", "series": ["Thermal ALD on RuAl(110) with AlH(CH3)2, in which the metal's precursor changes", "Thermal ALD on RuAl(110) from Ru(tmm)(CO)3, in which the co-reactant changes", "Thermal ALD from Ru(tmm)(CO)3 and AlH(CH3)2, in which the film or its face changes"], "conditions": "Ru(tmm)(CO)3 at 10 Pa for 2 s, then AlH(CH3)2 at 100 Pa for 10 s, each followed by 5 s in vacuum. Single AlH(CH3)2 units are in equilibrium with larger molecules, which are taken to land as such units with no barrier.", "method": {"slab": "The slab was cut from the crystal at rev-vdW-DF2's lattice (a = 2.993 Å), and is 6.3 Å thick, with its lowest 50% of atoms held and Al and Ru outermost. In rev-vdW-DF2 its surface energy is 42% above that of the lowest face that was tried, (100), at chemical potentials midway between those of the film's equilibria with its two neighbouring solids.", "dft": "Plane-wave PAW DFT in our DFT code. Each adsorbed fragment and each step was calculated alone on a slab about 11 to 14 Å wide. Learned potentials proposed poses and paths, and rev-vdW-DF2 gave the structures and the adsorbates' harmonic vibrations. r²SCAN+rVV10, optB88-vdW and RPBE are single points on those. optB88-vdW is close kin to rev-vdW-DF2, so their agreement shows little. RPBE has no dispersion, and can leave a molecule unbound on those structures, which acts as a false barrier to its landing, so its kinetics means little for bulky precursors.", "network": "The steps were listed by rule: the loss of each ligand, the scissions of small fragments, chosen transfers of H and of ligands, and the ways to volatile products. A step outside that list may be faster. A metal complex or silane that any of our cycles doses is taken only in the pose in which it lands, even where a step makes it on the face. Some have a form that is lower by 0.2 to about 2 eV, so such a step can be far too slow. A larger ligand breaks down only by the one or two routes that a rough search with the learned potential PET-MAD found easiest, and takes H in one order. That choice matters: for one Ru precursor, adding other cycles' carbon fragments cut the growth 7 to 600 times, and the precursor's own deposition thousands of times. The co-reactant by itself runs on all this cycle's steps, which depend on the precursor's ligands, so its own deposit, and whether growth counts as self-limited, can differ greatly between cycles on one face.", "rates": "Harmonic transition-state theory, on the adsorbates' own modes less a saddle's lowest, with those under 50 cm⁻¹ raised to that, and ideal gases with their full entropy. There's no tunnelling, and equivalent paths count once. Diffusion and a molecule's landing in its adsorbed state are assumed to have no barrier. An atom joins or leaves a solid, with no barrier, as a bare adatom. On a flat face a lone one usually lies well above the solid, so the last ligand may leave more easily at a real step or island. A metal atom can also do so with one of the face's O, as at a kink, and in a further run with one halogen. Either can give etching, which may or may not be real. Where DFT's layers of a compound film's own elements, or of Al or Zn, gather into islands, atoms also pass straight between those and the solids, which can speed etching as well as growth, though a step's values are a lone adatom's. Other atoms first have to leave theirs.", "simulation": "Our own mean-field rate equations, with 15 sites a nm² and nothing fitted to measurements, ran from the clean face for up to 100 cycles. Residues can go on building up for thousands, so even a growth that isn't marked as still changing may later fall, or stop. By-products never return, one with a metal, Si or B but no C or H leaves no faster than its vapour pressure in that functional allows (where it isn't also a reactant, and the calculated solids and 100 Pa of O2 can make it up; RPBE's is often many powers of ten above the others', and can give false etching), and the face keeps its structure. In a cycle, residues stay on top and block the face, and a solid that their chemical potentials favour is only noted. The precursor was also run by itself, on the steps that all its cycles on this face share, and once more with its metal's carbides, nitrides, oxides and phosphides free to grow and one atomic layer of the film within reach. Any carbon of its own can also become graphite, with no barrier, in a third such run, and in no other. In those three its own O, and its N except on a nitride, are crowded as its other fragments are. No other solid has a surface of its own, so the model can miss the growth of an oxide that ends a real window. The cycles ended sooner only where they repeated exactly, or were very slow to integrate. Any others are marked as still changing if their deposit varied by over 5% plus 0.005 atoms a nm² in the last 30, unless they swing. A swing's mean can depend on the time steps. The metal and each calculated compound of the film's two elements can grow, with no barrier to nucleation or to mixing, though a bare metal atom reaches a compound only through its pure solid, and one atomic layer of the earlier film can react in each cycle, or in the whole of a reactant's run by itself. Many windows rest on that depth. Bare foreign adatoms that are under 1e-20 a site name no solid, unless the face also holds islands of them, or bare carbon chains.", "crowding": "A fragment's binding weakens as in DFT's layers of it, or of one with the same two or more atoms other than H, and steeply beyond the densest, which a small cell can make too sharp for a large ligand. Any other, and NH3, is raised by the layer's spreading pressure times its van der Waals footprint, and if it's volatile by at most its binding. Any attraction in DFT's layers is left out, unless single atoms gather into islands. A gas with a calculated vapour pressure counts as volatile above 1e-4 Pa, a sharp switch that can itself start or stop the growth. Only this cycle's own layers lend their curves, so another cycle on this face may crowd the same fragment differently. A molecule that may lie on top of the layer takes almost no room, so one that evaporates slowly can pile up past a layer. A metal complex's saddle is raised as its reactants are, and any other by the mean of its two sides. There are no hydrogen bonds between unlike species, so NH3 and H2O are hindered too much. In 5678 of our rev-vdW-DF2 calculations of a fragment or a saddle in a layer of another, made after this rule was chosen, the mean rise was 0.52 eV, and 0.80 eV by this rule, whose mean error was 0.50 eV (77% of the rises' mean size). 40% of those layers were of O, CO, Cl or F, and 75% on pure metals. A full layer can jam, since a step's products need their whole size in it, which can give a false lack of growth. Growth can be very sensitive to those sizes: making one residue 7% smaller cut one cycle's a hundredfold, and giving fragments that differ only in H their own sizes, in place of one, moved some onsets by over 200 K, in several functionals alike. The model also assumes that H crowds only H, that bare metal atoms crowd only each other, that a co-reactant's own O, N, halogen, Si, B, Al or Zn species crowd only each other (but for O beside a halide or oxide precursor), and that all the rest crowd each other. In DFT's layers those groups do crowd each other. The assumption stands in for a real layer's defects and for reactions on top of it, so the groups' amounts can add up to more than a real face holds. One further run has a single group. Where a layer was calculated in two cells, and its lone fragment binds more strongly in the wider one than in the narrower, that gain is left out, as is any smaller repulsion."}, "checks_against_measurements": ["This model missed our pass mark against published processes (70% of each outcome right, and temperatures within 50 K, better than guessing their median and 75% in order). So did an earlier version, whose cases guided its changes. It ran at its own doses, on flat faces, and is fitted to no case, but wasn't built blind to any. Growth counted, self-limited or not, at any temperature that the paper tried, unless one foreign solid stayed favoured. The figures are rev-vdW-DF2's. Its new cases are too few for a pass. Of 6 processes that grew the metal, it grew it in 3, but all of those are just old cases with one more dose. In 6 that grew an oxide or a nitride, it grew no metal, but nothing else either. For 7 precursors, its temperatures of decomposition were a mean 219 K from the published ones (42% of the absolute temperature; +162 K with its sign), or 120 K (23%; +40 K) if their carbon can become graphite, against 85 K for guessing their median. Many of the published ones are only upper bounds, and one is disputed. On the old cases, which are no test of the changes, it grew the metal in 19 of the 24 that did (RPBE in 4, and rev-vdW-DF2 in 2 if every adsorbate crowds every other), and wrongly in 3 of the 11 that didn't. It was off by 78 K (16%; +58 K) in 18 lowest reported temperatures of growth, against 47 K for guessing, and by 267 K (50%; +255 K) in 8 of decomposition, or 126 K (24%; +37 K) with graphite, against 86 K. Temperatures outside 50 to 650 °C count as those ends, and without graphite 9 of the 15 precursors didn't decompose below 650 °C. Most of the processes that grew the metal burn the ligands of Ru, Rh or Ir, and none confirms the model's growth from a chloride, or of a silicide or an aluminide.", "The model also missed our pass mark on published processes for Co, Cu, Ni, Pt, W and four nitrides, with no silicide or aluminide among them. They were listed beforehand, but the model was then changed after runs on closely related cycles, and a few weren't calculated. In rev-vdW-DF2 it grew the metal in 13 of 15 that did (7 if every adsorbate crowds every other, and 4 in RPBE), though two of those were only a Cu precursor's own decomposition. The count stayed at 13 until more of nitrogen's steps were added, which made it 14, but that came after these results had been seen, so the gain is no test. It grew the metal in just 2 of 12 more that had been set aside as poorer tests. It grew a conducting nitride in 2 of 10 that did, and only from 450 °C. Of 28 that gave an oxide, another nitride or nothing, it wrongly grew the conductor in 11 (4 with that crowding), and nothing in 14. With O₂ or O₃ as the only co-reactant, all 12 processes of Co, Cu, Ni and W really gave oxides, but it gave the metal in 7. It was off by a mean 122 K (23% of the absolute temperature; +89 K with its sign) in 11 lowest reported temperatures of growth, most of all on the nitrides, against 79 K for guessing their median. In 11 temperatures of decomposition, many only bounds and none on Cu or Ni, it was off by 264 K (51%; +264 K), or 135 K (26%; +84 K) with graphite, against 66 K. Those figures count as 650 °C the 2 that didn't grow below that, and the 7 that didn't decompose (1 with graphite).", "Against the tabulated enthalpies of 26 whole reactions of 12 precursors (halides, carbonyls and RuO₄), for each molecule of precursor, the mean absolute error was 1.57 eV (47% of the mean size) in rev-vdW-DF2, 1.59 (47%) in r²SCAN+rVV10, 1.94 (57%) in optB88-vdW and 1.76 (52%) in RPBE. Every one was too far uphill in every method, so the methods' spread doesn't show this error. VASP repeated three of them in all but RPBE, and was a further 0.05 to 0.36 eV uphill (2% to 13% of the error). In rev-vdW-DF2, 93 differences between them of over 0.3 eV (5.1 on average) were 15% off, and 95% had the right sign. So rev-vdW-DF2 missed our pass mark (0.5 eV and 15%). For 3 that burn two precursors' ligands, the mean absolute error was 5.53 eV (8.9% of the mean size) in rev-vdW-DF2, 4.46 (7.1%) in r²SCAN+rVV10, 5.67 (9.1%) in optB88-vdW and 4.88 (7.8%) in RPBE. So rev-vdW-DF2 missed our pass mark (the same).", "Against 15 barriers of small molecules on Ru, Rh, Ir and NiAl, derived from measurements (three are those of functionals that match molecular beams, one of them RPBE), the mean absolute error was 0.41 eV (46% of the mean size) in rev-vdW-DF2, 0.50 (55%) in r²SCAN+rVV10, 0.35 (39%) in optB88-vdW and 0.16 (18%) in RPBE. On average rev-vdW-DF2 put the 7 from the gas 0.56 eV (77%) too low, the 5 splittings on the surface 0.29 eV (31%) too low and the 3 recombinations 0.28 eV (22%) too high. In rev-vdW-DF2, 29 differences between them of over 0.2 eV (0.87 on average) were 58% off, and 86% had the right sign. So rev-vdW-DF2 missed our pass mark (0.2 eV and 25%, with differences under 50% off and 85% right in sign). RPBE met it. Trends between faces are barely tested. No measured case had a halogen, a precursor or a large ligand, or was on Mo or a silicide.", "Against 9 binding energies of H, O and small molecules on Ru, Rh and Ir, derived from measurements, the mean absolute error was 0.33 eV (29% of the mean size) in rev-vdW-DF2, 0.49 (43%) in r²SCAN+rVV10, 0.33 (29%) in optB88-vdW and 0.29 (25%) in RPBE. In rev-vdW-DF2, all of them were too strong. RPBE's error is mostly that of NH₃ and two alkanes, which it binds too weakly or not at all. In rev-vdW-DF2, 7 differences between them of over 0.2 eV (0.61 on average) were 25% off, and 100% had the right sign. So rev-vdW-DF2 missed our pass mark (0.2 eV and 25%, with differences under 50% off and 85% right in sign). Trends between faces are barely tested. No measured case had a halogen, a precursor or a large ligand, or was on Mo or a compound."], "this_network": {"fragments": 70, "steps": {"with a saddle": 93, "with no saddle on their lowest proposed path": 4, "with an estimated top": 2, "dropped, since a fragment of theirs falls apart by itself": 1}, "layers": 14}, "how_steps_are_given": "Each functional's list is the reaction energy and the barrier (electronic, in eV), and log10 of the rate constant per second at 200, 300 and 400 °C. All are for the bare face, and count from reactants that lie apart, so crowding changes them. A rate is the constant times each reactant's coverage, and a landing's is for one site at its dose's pressure. The bonds and the prefactor are rev-vdW-DF2's, and the prefactor goes with the electronic barrier at 300 °C. The lists of fastest steps rank only scissions, chosen transfers and desorption, and not additions or most other reverse steps, which may be faster.", "cycle": {"simulation": "rev-vdW-DF2's at 400 °C", "outcome": "no growth of RuAl, with solid C favoured", "route": "A closed route for one unit of film, which doesn't run at any useful rate. It's pieced together from the commonest steps in any of that simulation's cycles, with a preference for taking up a co-reactant and for ordinary by-products.", "net": {"reaction": "Ru(tmm)(CO)3(g) + AlH(CH3)2(g) → RuAl(s) + 2 CH3CCH(g) + 3 CO(g) + 5/2 H2(g)", "electronic energy, and free energy at 200, 300 and 400 °C with each gas at 1 bar, in eV": {"rev-vdW-DF2": [4.6, 0.53, -0.2, -0.93], "r²SCAN+rVV10": [4.93, 0.86, 0.13, -0.6], "optB88-vdW": [4.59, 0.51, -0.22, -0.95], "RPBE": [4.21, 0.13, -0.6, -1.33]}, "agreement": "The functionals disagree on the sign at 300 °C, where they differ by up to 0.73 eV, or 254% of its mean size.", "by_other_methods": {"about": "Enthalpy at 298 K, partly from measurement. The gases and the solid's free atoms are in each method, in Gaussians, with rev-vdW-DF2's vibrations. The atoms condense by their elements' measured enthalpies of sublimation (CRC Handbook, 2000), and a compound forms from its elements in rev-vdW-DF2. It has no spin–orbit coupling, whose lowering of a heavy atom would put deposition further downhill. No rate or simulation uses it. Against the tabulated enthalpies of 12 reductions of gaseous halides and oxides by H₂, the mean absolute error was 0.46 eV (20% of the mean size) in ωB97M-V, 0.55 (23%) in ωB97M(2) and 0.35 (15%) in CCSD(T). So ωB97M-V missed our pass mark (0.5 eV and 15%). On the 26 reactions by which the slabs' methods were checked, the mean absolute error was 0.72 eV (21% of the mean size) in ωB97M-V, 0.85 (25%) in ωB97M(2) and 0.32 (9.4%) in CCSD(T). On the 3 that burn ligands, the mean absolute error was 1.68 eV (2.7% of the mean size) in ωB97M-V, 1.68 (2.7%) in ωB97M(2) and 0.32 (2.1%) in CCSD(T) (on the 1 that gave a value). No scored case had Rh or Ir.", "enthalpy_at_25_°C_eV": {"CCSD(T)": 3.2, "ωB97M-V": 2.89, "ωB97M(2)": 3.73}}}, "doses": [{"dose": "Ru(tmm)(CO)3", "sum": "0.1481 Ru4Al13(s) + Ru(tmm)(CO)3(g) → 1.593 RuAl(s) + 1/3 Al(CH3)* + 11/9 CCC* + 3 CO(g) + 5/2 H2(g)", "steps": [{"step": "Ru(tmm)(CO)3(g) → Ru(tmm)(CO)3*", "rev-vdW-DF2": [-3.09, 0.0, 3.7, 3.7, 3.6], "r²SCAN+rVV10": [-3.51, 0.0, 3.7, 3.7, 3.6], "optB88-vdW": [-2.9, 0.0, 3.7, 3.7, 3.6], "RPBE": [-0.92, 0.0, 3.7, 3.7, 3.6]}, {"step": "Ru(tmm)(CO)3* → Ru(tmm)(CO)2* + CO*", "rev-vdW-DF2": [-1.35, 0.0, 13.0, 13.1, 13.1], "r²SCAN+rVV10": [-1.64, 0.0, 13.0, 13.1, 13.1], "optB88-vdW": [-1.25, 0.0, 13.0, 13.1, 13.1], "RPBE": [-1.25, 0.0, 13.0, 13.1, 13.1], "bonds_at_the_saddle": "Ru–C 3.14 Å", "log10_prefactor": 13.1}, {"step": "Ru(tmm)(CO)2* → Ru(tmm)(CO)* + CO*", "rev-vdW-DF2": [-0.28, 0.25, 10.3, 10.8, 11.1], "r²SCAN+rVV10": [-0.11, 9.9, 10.5, 10.8], "optB88-vdW": [-0.38, 0.22, 10.6, 11.0, 11.3], "RPBE": [-0.66, 0.23, 10.5, 11.0, 11.3], "bonds_at_the_saddle": "Ru–C 2.42 Å", "log10_prefactor": 13.0}, {"step": "Ru(tmm)(CO)* → Ru(tmm)* + CO*", "rev-vdW-DF2": [-0.2, 0.25, 9.9, 10.4, 10.7], "r²SCAN+rVV10": [-0.19, 0.21, 10.4, 10.8, 11.0], "optB88-vdW": [-0.2, 0.26, 9.9, 10.3, 10.7], "RPBE": [-0.26, 0.27, 9.7, 10.2, 10.6], "bonds_at_the_saddle": "Ru–C 2.86 Å", "log10_prefactor": 12.6}, {"step": "Ru(tmm)* → Ru(CH2C(CH)CH2)* + H*", "rev-vdW-DF2": [-0.18, 0.28, 11.2, 11.6, 11.8], "r²SCAN+rVV10": [-0.26, 11.1, 11.5, 11.7], "optB88-vdW": [-0.13, 0.33, 10.6, 11.1, 11.4], "RPBE": [-0.13, 0.32, 10.7, 11.2, 11.5], "bonds_at_the_saddle": "C–H 1.62 Å", "log10_prefactor": 14.0}, {"step": "Ru(CH2C(CH)CH2)* → Ru* + CH2C(CH)CH2*", "rev-vdW-DF2": [0.56, 1.03, 1.8, 3.7, 5.1], "r²SCAN+rVV10": [0.56, 1.11, 1.0, 3.1, 4.5], "optB88-vdW": [0.56, 1.02, 1.9, 3.8, 5.2], "RPBE": [0.63, 1.09, 1.1, 3.2, 4.6], "bonds_at_the_saddle": "Ru–C 3.01 Å", "log10_prefactor": 12.8}, {"step": "CH2C(CH)CH2* → CH2C(C)CH2* + H*", "rev-vdW-DF2": [-0.03, 0.58, 7.7, 8.6, 9.3], "r²SCAN+rVV10": [-0.12, 0.63, 7.2, 8.2, 9.0], "optB88-vdW": [0.02, 0.63, 7.2, 8.2, 9.0], "RPBE": [0.0, 0.66, 6.8, 7.9, 8.7], "bonds_at_the_saddle": "C–H 1.61 Å", "log10_prefactor": 13.8}, {"step": "CH2C(C)CH2* → CH2C(C)CH* + H*", "rev-vdW-DF2": [-0.04, 0.67, 7.3, 8.3, 9.0], "r²SCAN+rVV10": [-0.18, 0.65, 7.5, 8.4, 9.1], "optB88-vdW": [0.03, 0.74, 6.4, 7.6, 8.4], "RPBE": [0.02, 0.75, 6.4, 7.5, 8.4], "bonds_at_the_saddle": "C–H 1.60 Å", "log10_prefactor": 14.1}, {"step": "CH2C(C)CH* → CH2CC* + CH*", "rev-vdW-DF2": [-0.52, 0.44, 9.0, 9.8, 10.3], "r²SCAN+rVV10": [-0.57, 0.44, 9.1, 9.8, 10.4], "optB88-vdW": [-0.52, 0.44, 9.0, 9.8, 10.3], "RPBE": [-0.52, 0.48, 8.6, 9.5, 10.1], "bonds_at_the_saddle": "C–C 2.02 Å", "log10_prefactor": 13.7}, {"step": "CH2CC* → CHCC* + H*", "rev-vdW-DF2": [-0.17, 0.47, 9.0, 9.7, 10.1], "r²SCAN+rVV10": [-0.34, 0.41, 9.6, 10.2, 10.6], "optB88-vdW": [-0.1, 0.55, 8.1, 8.9, 9.5], "RPBE": [-0.06, 0.56, 8.0, 8.9, 9.4], "bonds_at_the_saddle": "C–H 1.52 Å", "log10_prefactor": 13.8}, {"step": "CHCC* → CCC* + H*", "rev-vdW-DF2": [0.17, 0.91, 4.9, 6.4, 7.4], "r²SCAN+rVV10": [0.06, 0.89, 5.1, 6.6, 7.6], "optB88-vdW": [0.23, 0.98, 4.1, 5.7, 6.9], "RPBE": [0.24, 0.98, 4.1, 5.8, 6.9], "bonds_at_the_saddle": "C–H 1.55 Å", "log10_prefactor": 14.4}, {"step": "1/9 Ru4Al13(s) → 4/9 RuAl(s) + Al*", "times": "4/3", "reaction_energy_eV": {"rev-vdW-DF2": -0.48, "r²SCAN+rVV10": -0.43, "optB88-vdW": -0.5, "RPBE": -0.24}}, {"step": "CO* → CO(g)", "times": "3", "rev-vdW-DF2": [2.26, 2.26, -7.7, -3.7, -0.9], "r²SCAN+rVV10": [2.42, 2.42, -9.4, -5.1, -2.1], "optB88-vdW": [2.2, 2.2, -7.1, -3.2, -0.5], "RPBE": [1.9, 1.9, -3.9, -0.5, 1.8], "log10_prefactor": 16.2}, {"step": "CH* → C* + H*", "times": "2/3", "rev-vdW-DF2": [-0.02, 0.95, 4.3, 5.9, 7.0], "r²SCAN+rVV10": [-0.11, 0.96, 4.2, 5.8, 6.9], "optB88-vdW": [0.02, 1.0, 3.8, 5.5, 6.6], "RPBE": [0.03, 1.01, 3.7, 5.4, 6.6], "bonds_at_the_saddle": "C–H 1.61 Å", "log10_prefactor": 14.3}, {"step": "CH* + H* → CH2*", "times": "1/3", "rev-vdW-DF2": [0.67, 0.87, 3.7, 5.4, 6.5], "r²SCAN+rVV10": [0.82, 0.99, 2.4, 4.3, 5.6], "optB88-vdW": [0.6, 0.87, 3.8, 5.4, 6.6], "RPBE": [0.61, 0.85, 3.9, 5.6, 6.7], "bonds_at_the_saddle": "C–H 1.40 Å", "log10_prefactor": 13.1}, {"step": "CH2* + H* → CH3*", "times": "1/3", "rev-vdW-DF2": [0.27, 0.57, 6.8, 8.0, 8.7], "r²SCAN+rVV10": [0.37, 0.68, 5.6, 7.0, 7.9], "optB88-vdW": [0.24, 0.57, 6.8, 8.0, 8.7], "RPBE": [0.24, 0.55, 7.0, 8.1, 8.9], "bonds_at_the_saddle": "C–H 1.59 Å", "log10_prefactor": 13.0}, {"step": "Al* + CH3* → Al(CH3)*", "times": "1/3", "rev-vdW-DF2": [-0.32, 0.56, 7.0, 8.1, 8.9], "r²SCAN+rVV10": [-0.33, 0.65, 6.1, 7.3, 8.2], "optB88-vdW": [-0.43, 0.51, 7.5, 8.5, 9.2], "RPBE": [-0.76, 0.45, 8.1, 9.0, 9.6], "bonds_at_the_saddle": "Al–C 2.45 Å", "log10_prefactor": 13.0}, {"step": "2 C* → C2*", "times": "2/9", "rev-vdW-DF2": [0.73, 1.85, -7.6, -4.2, -1.8], "r²SCAN+rVV10": [0.88, 2.01, -9.4, -5.6, -3.0], "optB88-vdW": [0.63, 1.83, -7.5, -4.1, -1.7], "RPBE": [0.8, 2.12, -10.5, -6.5, -3.8], "bonds_at_the_saddle": "C–C 1.94 Å", "log10_prefactor": 12.0}, {"step": "C2* + C* → CCC*", "times": "2/9", "rev-vdW-DF2": [0.3, 1.3, -0.9, 1.5, 3.2], "r²SCAN+rVV10": [0.37, 1.39, -1.9, 0.7, 2.5], "optB88-vdW": [0.32, 1.32, -1.2, 1.3, 3.0], "RPBE": [0.2, 1.22, -0.1, 2.1, 3.7], "bonds_at_the_saddle": "C–C 1.98 Å", "log10_prefactor": 12.9}, {"step": "2 H* → H2*", "times": "5/2", "rev-vdW-DF2": [0.52, 0.54, 7.8, 8.9, 9.7], "r²SCAN+rVV10": [0.66, 0.67, 6.3, 7.7, 8.7], "optB88-vdW": [0.5, 0.53, 8.0, 9.1, 9.9], "RPBE": [0.49, 0.51, 8.1, 9.2, 10.0], "bonds_at_the_saddle": "H–H 1.18 Å", "log10_prefactor": 13.7}, {"step": "H2* → H2(g)", "times": "5/2", "rev-vdW-DF2": [0.78, 0.78, 6.4, 7.8, 8.7], "r²SCAN+rVV10": [0.94, 0.94, 4.7, 6.4, 7.5], "optB88-vdW": [0.69, 0.69, 7.4, 8.6, 9.4], "RPBE": [0.56, 0.56, 8.7, 9.7, 10.4], "log10_prefactor": 14.7}, {"step": "Ru* → Ru(s)", "reaction_energy_eV": {"rev-vdW-DF2": -1.53, "r²SCAN+rVV10": -1.58, "optB88-vdW": -1.46, "RPBE": -1.42}}, {"step": "Ru(s) + Al* → RuAl(s)", "reaction_energy_eV": {"rev-vdW-DF2": -0.38, "r²SCAN+rVV10": -0.54, "optB88-vdW": -0.37, "RPBE": -0.63}}]}, {"dose": "AlH(CH3)2", "sum": "0.5926 RuAl(s) + AlH(CH3)2(g) + 1/3 Al(CH3)* + 11/9 CCC* → 0.1481 Ru4Al13(s) + 2 CH3CCH(g)", "steps": [{"step": "AlH(CH3)2(g) → AlH(CH3)2*", "rev-vdW-DF2": [-2.81, 0.0, 3.7, 4.8, 4.9], "r²SCAN+rVV10": [-3.19, 0.0, 2.7, 4.1, 4.8], "optB88-vdW": [-2.68, 0.0, 3.6, 4.7, 4.9], "RPBE": [-1.97, 0.0, 4.6, 5.0, 4.9]}, {"step": "AlH(CH3)2* → Al(CH3)2* + H*", "rev-vdW-DF2": [-0.1, 0.3, 11.8, 12.3, 12.6], "r²SCAN+rVV10": [-0.13, 0.41, 10.6, 11.3, 11.8], "optB88-vdW": [-0.07, 0.24, 12.3, 12.7, 13.0], "RPBE": [-0.05, 0.23, 12.5, 12.9, 13.1], "bonds_at_the_saddle": "Al–H 2.46 Å", "log10_prefactor": 14.9}, {"step": "Al(CH3)2* → Al(CH3)* + CH3*", "note": "Its lowest proposed path had no saddle. Any further barrier is the height of a pose on that path over the lowest one.", "rev-vdW-DF2": [-0.22, 0.0, 12.2, 12.2, 12.2], "r²SCAN+rVV10": [-0.26, 0.0, 12.2, 12.2, 12.2], "optB88-vdW": [-0.15, 0.0, 12.2, 12.2, 12.2], "RPBE": [-0.13, 0.0, 12.2, 12.2, 12.2], "log10_prefactor": 12.2}, {"step": "Al(CH3)* → Al* + CH3*", "times": "4/3", "rev-vdW-DF2": [0.32, 0.88, 2.7, 4.2, 5.3], "r²SCAN+rVV10": [0.33, 0.97, 1.7, 3.4, 4.7], "optB88-vdW": [0.43, 0.94, 2.0, 3.7, 4.9], "RPBE": [0.76, 1.21, -0.9, 1.3, 2.9], "bonds_at_the_saddle": "Al–C 2.45 Å", "log10_prefactor": 12.0}, {"step": "CH3* → CH2* + H*", "times": "7/3", "rev-vdW-DF2": [-0.27, 0.3, 10.8, 11.2, 11.5], "r²SCAN+rVV10": [-0.37, 0.31, 10.6, 11.1, 11.4], "optB88-vdW": [-0.24, 0.33, 10.4, 10.9, 11.2], "RPBE": [-0.24, 0.32, 10.6, 11.1, 11.4], "bonds_at_the_saddle": "C–H 1.59 Å", "log10_prefactor": 13.8}, {"step": "CH2* → CH* + H*", "times": "7/3", "rev-vdW-DF2": [-0.67, 0.2, 11.9, 12.1, 12.3], "r²SCAN+rVV10": [-0.82, 0.18, 12.1, 12.3, 12.4], "optB88-vdW": [-0.6, 0.26, 11.2, 11.5, 11.8], "RPBE": [-0.61, 0.24, 11.5, 11.7, 12.0], "bonds_at_the_saddle": "C–H 1.40 Å", "log10_prefactor": 13.9}, {"step": "CH* → C* + H*", "times": "7/9", "values": "as above"}, {"step": "2 CH* → C2H2*", "times": "7/9", "rev-vdW-DF2": [0.08, 1.38, -2.6, 0.0, 1.8], "r²SCAN+rVV10": [0.22, 1.51, -4.0, -1.2, 0.8], "optB88-vdW": [0.03, 1.34, -2.1, 0.4, 2.2], "RPBE": [0.1, 1.41, -2.9, -0.3, 1.6], "bonds_at_the_saddle": "C–C 2.08 Å", "log10_prefactor": 12.1}, {"step": "C2H2* → CHC* + H*", "times": "7/9", "rev-vdW-DF2": [0.31, 1.27, 2.0, 4.1, 5.7], "r²SCAN+rVV10": [0.24, 1.32, 1.4, 3.6, 5.2], "optB88-vdW": [0.33, 1.31, 1.5, 3.7, 5.3], "RPBE": [0.37, 1.26, 2.1, 4.2, 5.7], "bonds_at_the_saddle": "C–H 1.53 Å", "log10_prefactor": 15.3}, {"step": "CHC* → C2* + H*", "times": "7/9", "rev-vdW-DF2": [0.3, 1.2, 2.0, 4.0, 5.5], "r²SCAN+rVV10": [0.21, 1.2, 2.0, 4.0, 5.5], "optB88-vdW": [0.31, 1.24, 1.6, 3.7, 5.2], "RPBE": [0.38, 1.21, 2.0, 4.0, 5.5], "bonds_at_the_saddle": "C–H 1.50 Å", "log10_prefactor": 14.6}, {"step": "C2* + C* → CCC*", "times": "7/9", "values": "as above"}, {"step": "CCC* + H* → CHCC*", "times": "2", "rev-vdW-DF2": [-0.17, 0.74, 5.5, 6.9, 7.9], "r²SCAN+rVV10": [-0.06, 0.83, 4.5, 6.1, 7.2], "optB88-vdW": [-0.23, 0.75, 5.4, 6.8, 7.8], "RPBE": [-0.24, 0.74, 5.5, 6.9, 7.9], "bonds_at_the_saddle": "C–H 1.55 Å", "log10_prefactor": 13.4}, {"step": "CHCC* + H* → CH2CC*", "times": "2", "rev-vdW-DF2": [0.17, 0.64, 6.0, 7.3, 8.1], "r²SCAN+rVV10": [0.34, 0.75, 4.9, 6.3, 7.3], "optB88-vdW": [0.1, 0.65, 5.9, 7.2, 8.1], "RPBE": [0.06, 0.63, 6.2, 7.4, 8.3], "bonds_at_the_saddle": "C–H 1.52 Å", "log10_prefactor": 12.9}, {"step": "CH2CC* + H* → CH3CC*", "times": "2", "rev-vdW-DF2": [-0.13, 0.63, 6.2, 7.5, 8.3], "r²SCAN+rVV10": [-0.04, 0.66, 6.0, 7.2, 8.1], "optB88-vdW": [-0.2, 0.65, 6.0, 7.3, 8.2], "RPBE": [-0.21, 0.61, 6.5, 7.7, 8.5], "bonds_at_the_saddle": "C–H 1.61 Å", "log10_prefactor": 13.0}, {"step": "CH3CC* + H* → CH3CCH*", "times": "2", "rev-vdW-DF2": [-0.25, 0.81, 5.9, 7.4, 8.5], "r²SCAN+rVV10": [-0.18, 0.96, 4.3, 6.1, 7.4], "optB88-vdW": [-0.28, 0.82, 5.8, 7.3, 8.4], "RPBE": [-0.3, 0.61, 8.1, 9.2, 10.0], "bonds_at_the_saddle": "C–H 1.48 Å", "log10_prefactor": 14.5}, {"step": "CH3CCH* → CH3CCH(g)", "times": "2", "rev-vdW-DF2": [3.05, 3.05, -14.2, -8.7, -4.8], "r²SCAN+rVV10": [3.35, 3.35, -17.5, -11.4, -7.1], "optB88-vdW": [2.9, 2.9, -12.7, -7.4, -3.7], "RPBE": [2.11, 2.11, -4.2, -0.4, 2.2], "log10_prefactor": 18.1}, {"step": "4/9 RuAl(s) + Al* → 1/9 Ru4Al13(s)", "times": "4/3", "reaction_energy_eV": {"rev-vdW-DF2": 0.48, "r²SCAN+rVV10": 0.43, "optB88-vdW": 0.5, "RPBE": 0.24}}]}]}, "competing_reactions": {"fastest_steps_of_each_reactant_and_ligand": {"Ru(tmm)(CO)3*": [{"step": "Ru(tmm)(CO)3* → Ru(tmm)(CO)2* + CO*", "values": "as above"}, {"step": "Ru(tmm)(CO)3* → Ru(CO)3* + tmm*", "note": "Its top is the highest of several saddles.", "rev-vdW-DF2": [-1.09, 0.22, 11.1, 11.4, 11.6], "r²SCAN+rVV10": [-1.37, 0.12, 12.3, 12.3, 12.4], "optB88-vdW": [-0.96, 0.28, 10.6, 10.9, 11.2], "RPBE": [-0.86, 0.34, 9.8, 10.3, 10.7], "bonds_at_the_saddle": "Ru–C 2.21 Å", "log10_prefactor": 13.4}, {"step": "Ru(tmm)(CO)3* → Ru(CH2C(CH)CH2)(CO)3* + H*", "rev-vdW-DF2": [-1.48, 10.9, 11.3, 11.5], "r²SCAN+rVV10": [-1.9, 0.23, 11.6, 11.8, 12.0], "optB88-vdW": [-1.26, 0.4, 9.8, 10.3, 10.7], "RPBE": [-0.95, 0.43, 9.4, 10.0, 10.4], "bonds_at_the_saddle": "C–H 1.58 Å", "log10_prefactor": 13.8}, {"step": "Ru(tmm)(CO)3* → Ru(tmm)(CO)3(g)", "rev-vdW-DF2": [3.09, 3.09, -13.8, -8.1, -4.1], "r²SCAN+rVV10": [3.51, 3.51, -18.2, -11.7, -7.2], "optB88-vdW": [2.9, 2.9, -11.7, -6.3, -2.6], "RPBE": [0.92, 0.92, 9.4, 11.1, 12.2], "log10_prefactor": 19.2}], "AlH(CH3)2*": [{"step": "AlH(CH3)2* → Al(CH3)2* + H*", "values": "as above"}, {"step": "AlH(CH3)2* → AlH(CH3)* + CH3*", "rev-vdW-DF2": [-0.41, 0.06, 12.1, 12.2, 12.3], "r²SCAN+rVV10": [-0.47, 0.07, 12.0, 12.1, 12.2], "optB88-vdW": [-0.32, 0.07, 12.0, 12.1, 12.2], "RPBE": [0.07, 12.0, 12.1, 12.2], "bonds_at_the_saddle": "Al–C 2.26 Å", "log10_prefactor": 12.8}, {"step": "AlH(CH3)2* → AlH(CH3)2(g)", "rev-vdW-DF2": [2.81, 2.81, -11.5, -6.5, -3.0], "r²SCAN+rVV10": [3.19, 3.19, -15.6, -9.9, -5.8], "optB88-vdW": [2.68, 2.68, -10.1, -5.4, -2.0], "RPBE": [1.97, 1.97, -2.6, 0.9, 3.3], "log10_prefactor": 18.2}], "tmm*": [{"step": "tmm* → CH2C(CH)CH2* + H*", "rev-vdW-DF2": [0.0, 0.51, 9.1, 9.7, 10.2], "r²SCAN+rVV10": [-0.18, 0.42, 10.1, 10.6, 10.9], "optB88-vdW": [0.09, 0.61, 8.0, 8.9, 9.5], "RPBE": [0.11, 0.62, 7.9, 8.8, 9.4], "bonds_at_the_saddle": "C–H 1.59 Å", "log10_prefactor": 14.2}], "CO*": [{"step": "CO* → C* + O*", "rev-vdW-DF2": [-0.01, 1.72, -5.9, -2.8, -0.6], "r²SCAN+rVV10": [-0.24, 1.76, -6.2, -3.1, -0.8], "optB88-vdW": [0.01, 1.74, -6.1, -3.0, -0.8], "RPBE": [0.45, 2.13, -10.2, -6.3, -3.6], "bonds_at_the_saddle": "C–O 1.71 Å", "log10_prefactor": 12.4}, {"step": "CO* → CO(g)", "values": "as above"}], "CH3*": [{"step": "CH3* → CH2* + H*", "values": "as above"}, {"step": "CH3* → CH3(g)", "rev-vdW-DF2": [2.2, 2.2, -6.2, -2.2, 0.5], "r²SCAN+rVV10": [2.17, 2.17, -5.8, -1.9, 0.8], "optB88-vdW": [2.08, 2.08, -4.8, -1.1, 1.5], "RPBE": [1.58, 1.58, 0.4, 3.2, 5.2], "log10_prefactor": 17.1}]}, "the_precursor_alone": {"about": "One dose and purge of the precursor on the clean face at 400 °C, in rev-vdW-DF2's simulation.", "gases_given_off_less_taken_up_per_nm2": {"CO(g)": 12, "H2(g)": 12, "Ru(tmm)(CO)3(g)": -4.0}, "left_on_each_nm2": {"CCC*": 5.3, "Al*": 0.15}, "one_of_its_routes": "Ru(tmm)(CO)3(g) → Ru(s) + 4/3 CCC* + 3 CO(g) + 3 H2(g)", "steps": [{"step": "Ru(tmm)(CO)3(g) → Ru(tmm)(CO)3*", "values": "as above"}, {"step": "Ru(tmm)(CO)3* → Ru(tmm)(CO)2* + CO*", "values": "as above"}, {"step": "Ru(tmm)(CO)2* → Ru(tmm)(CO)* + CO*", "values": "as above"}, {"step": "Ru(tmm)(CO)* → Ru(tmm)* + CO*", "values": "as above"}, {"step": "Ru(tmm)* → Ru(CH2C(CH)CH2)* + H*", "values": "as above"}, {"step": "Ru(CH2C(CH)CH2)* → Ru* + CH2C(CH)CH2*", "values": "as above"}, {"step": "CH2C(CH)CH2* → CH2C(C)CH2* + H*", "values": "as above"}, {"step": "CH2C(C)CH2* → CH2C(C)CH* + H*", "values": "as above"}, {"step": "CH2C(C)CH* → CH2CC* + CH*", "values": "as above"}, {"step": "CH2CC* → CHCC* + H*", "values": "as above"}, {"step": "CHCC* → CCC* + H*", "values": "as above"}, {"step": "CO* → CO(g)", "times": "3", "values": "as above"}, {"step": "CH* → C* + H*", "times": "1/3", "values": "as above"}, {"step": "2 CH* → C2H2*", "times": "1/3", "values": "as above"}, {"step": "C2H2* → CHC* + H*", "times": "1/3", "values": "as above"}, {"step": "CHC* → C2* + H*", "times": "1/3", "values": "as above"}, {"step": "C2* + C* → CCC*", "times": "1/3", "values": "as above"}, {"step": "2 H* → H2*, with no saddle by assumption", "times": "3", "note": "Many starts of H2* fell apart as they relaxed on the learned potential PET-MAD, so the simulation lets it split and rejoin with no saddle, beside any path that has one. DFT didn't test that.", "reaction_energy_eV": {"rev-vdW-DF2": 0.52, "r²SCAN+rVV10": 0.66, "optB88-vdW": 0.5, "RPBE": 0.49}}, {"step": "H2* → H2(g)", "times": "3", "values": "as above"}, {"step": "Ru* → Ru(s)", "values": "as above"}]}, "by_thermodynamics": {"about": "Each reactant's most favourable overall reaction by itself or with the film, whatever its rate, among the calculated solids and this network's gases, by rev-vdW-DF2's free energy at 300 °C.", "Ru(tmm)(CO)3": {"reaction": "2 RuAl(s) + Ru(tmm)(CO)3(g) → Al2O3(s) + 3 Ru(s) + 11/2 C(s) + 3/2 CH4(g)", "electronic energy, and free energy at 200, 300 and 400 °C with each gas at 1 bar, in eV": {"rev-vdW-DF2": [-11.11, -10.55, -10.43, -10.3], "r²SCAN+rVV10": [-11.76, -11.2, -11.08, -10.95], "optB88-vdW": [-11.56, -11.0, -10.88, -10.75], "RPBE": [-7.97, -7.41, -7.29, -7.16]}, "agreement": "The functionals agree on the sign at 300 °C, where they differ by up to 3.79 eV, or 38% of its mean size."}, "AlH(CH3)2": {"reaction": "2 RuAl(s) + AlH(CH3)2(g) → Ru2Al3(s) + 1/4 C(s) + 7/4 CH4(g)", "electronic energy, and free energy at 200, 300 and 400 °C with each gas at 1 bar, in eV": {"rev-vdW-DF2": [-2.38, -2.33, -2.35, -2.35], "r²SCAN+rVV10": [-2.65, -2.59, -2.61, -2.62], "optB88-vdW": [-2.22, -2.17, -2.18, -2.19], "RPBE": [-2.33, -2.28, -2.3, -2.3]}, "agreement": "The functionals agree on the sign at 300 °C, where they differ by up to 0.43 eV, or 18% of its mean size."}}, "decomposition_in_the_gas": {"method": "Single points in Gaussian bases in our DFT code, on PBE0-D3(BJ) structures, for the single steps that a search with the learned potential OrbMol-v2 found likeliest. Saddles have transition-state theory's rates, and bonds that break without one a ceiling, from rejoining at every collision. The rates are for 10 Pa of the vapour in 100 Pa of N2, and are forward ones alone, so less is lost where the products rejoin. Surfaces, chains and routes of several steps aren't counted, and can be far faster. Against 5 measured rates of silanes' and aluminium alkyls' eliminations at high pressure, the rates were off by a mean factor of 18.1 in ωB97M-V, 19.8 in PBE0-D3(BJ) and 86.0 in r²SCAN-D4. As free-energy barriers, in ωB97M-V, 8 differences between them of over 0.2 eV (0.68 on average) were 29% off, and 100% had the right sign. So ωB97M-V missed our pass mark (tenfold, with differences under 50% off and 85% right in sign). No transition metal's rate was checked, nor the slowing at low pressure. These rates aren't in the simulation.", "Ru(tmm)(CO)3": {"fastest_at_400_°C": "Ru(tmm)(CO)3 → Ru(tmm)(CO)2 + CO", "log10 of a ceiling on the calculated channels' forward rate per second at 200, 300 and 400 °C": {"ωB97M-V": [-0.9, 2.5, 4.6], "PBE0-D3(BJ)": [-3.2, 0.6, 3.2], "r²SCAN-D4": [-3.7, 0.2, 2.9], "ωB97M(2)": [-2.6, 1.1, 3.6], "CCSD(T)": [-1.5, 2.0, 4.3]}}, "AlH(CH3)2": {"fastest_at_400_°C": "AlH(CH3)2 → AlH(CH3) + CH3", "log10 of a ceiling on the calculated channels' forward rate per second at 200, 300 and 400 °C": {"ωB97M-V": [-20.9, -14.0, -9.5], "PBE0-D3(BJ)": [-19.9, -12.5, -7.8], "r²SCAN-D4": [-18.8, -11.5, -6.9], "ωB97M(2)": [-21.1, -13.9, -9.3], "CCSD(T)": [-20.2, -13.2, -8.7]}, "notes_on_the_results": {"doubts": ["The splitting of Al2H2(CH3)4 or Al3H3(CH3)6 isn't counted as decomposition. In ωB97M-V, under 0.1% of the formula units in 10 Pa are single AlH(CH3)2 at 100 °C, and 99.9% at 400 °C. The total lacks their reactions with each other, and the oligomers' own channels."]}}}}, "simulated_growth": {"about": "Simulated every 25 °C. Growth is the metal's atoms a nm² in the last cycle, and counts from 0.15. It's unlimited, as in chemical vapour deposition, if it's over 30 or if a dose of the precursor by itself still deposits over a quarter as much after 200 to 1,900 s of it, on the shared steps, which lack any traps or routes that this cycle's add. That deposit may then still be changing, by tenfold or more. What one reactant deposits otherwise is named at about that share, and etching is a net loss of the metal. Such rates assume an endless supply of gas. Self-limited growth needn't be saturated, since the cycle may clear the residues that stop a reactant by itself. A window is where growth is self-limited, the metal's share of the deposit is within 9 at.% of the film's, the precursor doesn't go on depositing with its residues, and no foreign solid is named. One is named only if it's favoured at the end of every dose (in unlimited growth, of the precursor's), among the elements and the incomplete set of compounds, nearly all binary, that were calculated. The face also has to hold over one atom a nm² of each of its foreign elements, even if only in whole ligands, so a solid may be favoured within a window too. Of several, the one that gains most for each of its atoms is named, though another may be more stable. All four functionals put every checked deposition from a halide, a carbonyl or RuO4 too far uphill, by about half of its enthalpy's mean size, so a lack of growth, or etching, may be false even where they agree.", "doubt": "The precursor's carbon has no sink in the model's main runs, so any that stays shuts the face, and limits the growth by assumption. A lack of deposition by the precursor alone, or a window's upper end, is therefore no sign that it's stable. In the other limit, if its carbon can also become graphite with no barrier, which may be too easy, the precursor alone first goes on depositing at 150 °C in rev-vdW-DF2. Only bare C atoms and chains become graphite, so any other fragments can jam the face, and delay that by over 100 K.", "rev-vdW-DF2": {"outcomes": {"50 to 75 °C": "no growth of RuAl, with solid C favoured", "100 °C": "no growth of RuAl, with solid C favoured; the co-reactant by itself, from the clean face, goes on depositing its own metal", "125 to 275 °C": "the cycles deposit an excess of the co-reactant's metal, with solid C favoured; the co-reactant by itself, from the clean face, goes on depositing its own metal", "300 °C": "no growth of RuAl, with solid C favoured; the co-reactant by itself, from the clean face, goes on depositing its own metal", "325 to 525 °C": "no growth of RuAl, with solid C favoured", "550 to 575 °C": "no growth of RuAl, with solid C favoured; the co-reactant by itself, from the clean face, goes on depositing its own metal", "600 to 650 °C": "the cycles deposit an excess of the co-reactant's metal, with solid C favoured; the co-reactant by itself, from the clean face, goes on depositing its own metal"}, "°C": [100, 150, 200, 250, 300, 350, 400], "Ru in a cycle": [0, 0, 0.088, 0.035, 0, 0, 0], "Al in a cycle": [0.46, 12, 160, 1100, 0, 0, 0], "Ru from the precursor alone, with no sink for its carbon": [0.011, 0, 0, 0, 0, 0, 0], "Ru from the precursor alone, if its residues can form solids, and its carbon graphite, with no barrier": [0.015, 0.33, 9.9, 170, 1400, 7600, 36000], "atoms from AlH(CH3)2 alone, in one dose after a long exposure of the clean face": [0.39, 12, 160, 1100, 3800, 0.014, 0], "still_changing_in_the_last_cycle": "75 °C", "C left in broken ligands by its first dose": [6.3, 6.4, 16, 16, 16, 16, 16], "at_400_°C_where_the_cycles_give_no_growth": {"left_on_each_nm2": {"Al*": 14, "Al(CH3)*": 7.9, "CCC*": 5.4}}}, "r²SCAN+rVV10": {"outcomes": {"50 to 125 °C": "no growth of RuAl, with solid C favoured", "150 °C": "no growth of RuAl, with solid C favoured; the co-reactant by itself, from the clean face, goes on depositing its own metal", "175 to 275 °C": "the cycles deposit an excess of the co-reactant's metal, with solid C favoured; the co-reactant by itself, from the clean face, goes on depositing its own metal", "300 to 550 °C": "no growth of RuAl, with solid C favoured", "575 to 600 °C": "no growth of RuAl, with solid C favoured; the co-reactant by itself, from the clean face, goes on depositing its own metal", "625 to 650 °C": "the cycles deposit an excess of the co-reactant's metal, with solid C favoured; the co-reactant by itself, from the clean face, goes on depositing its own metal"}, "°C": [100, 150, 200, 250, 300, 350, 400], "Ru in a cycle": [0, 0, 0, 0, 0, 0, 0], "Al in a cycle": [0, 0.62, 15, 130, 0, 0, 0], "Ru from the precursor alone, with no sink for its carbon": [0, 0.015, 0, 0, 0, 0, 0], "Ru from the precursor alone, if its residues can form solids, and its carbon graphite, with no barrier": [0.018, 0.19, 2.1, 41, 550, 4300, 19000], "atoms from AlH(CH3)2 alone, in one dose after a long exposure of the clean face": [0, 0.51, 15, 140, 0, 0, 0], "still_changing_in_the_last_cycle": "525 °C", "C left in broken ligands by its first dose": [6.8, 6.5, 9.1, 16, 16, 16, 16], "at_400_°C_where_the_cycles_give_no_growth": {"left_on_each_nm2": {"Al*": 14, "Al(CH3)*": 9.8, "CCC*": 5.4}}}, "optB88-vdW": {"outcomes": {"50 to 75 °C": "no growth of RuAl, with solid C favoured", "100 °C": "no growth of RuAl, with solid C favoured; the co-reactant by itself, from the clean face, goes on depositing its own metal", "125 to 250 °C": "the cycles deposit an excess of the co-reactant's metal, with solid C favoured; the co-reactant by itself, from the clean face, goes on depositing its own metal", "275 °C": "no growth of RuAl, with solid C favoured; the co-reactant by itself, from the clean face, goes on depositing its own metal", "300 to 525 °C": "no growth of RuAl, with solid C favoured", "550 to 575 °C": "no growth of RuAl, with solid C favoured; the co-reactant by itself, from the clean face, goes on depositing its own metal", "600 to 650 °C": "the cycles deposit an excess of the co-reactant's metal, with solid C favoured; the co-reactant by itself, from the clean face, goes on depositing its own metal"}, "°C": [100, 150, 200, 250, 300, 350, 400], "Ru in a cycle": [0, 0, 0.041, 0.011, 0, 0, 0], "Al in a cycle": [0.23, 5.4, 57, 320, 0, 0, 0], "Ru from the precursor alone, with no sink for its carbon": [0, 0, 0, 0, 0, 0, 0], "Ru from the precursor alone, if its residues can form solids, and its carbon graphite, with no barrier": [0.0054, 0.37, 11, 150, 1400, 10000, 40000], "atoms from AlH(CH3)2 alone, in one dose after a long exposure of the clean face": [0.2, 5.4, 58, 330, 0, 0, 0], "still_changing_in_the_last_cycle": "500 to 525 °C", "C left in broken ligands by its first dose": [5.4, 6.8, 16, 16, 16, 16, 16], "at_400_°C_where_the_cycles_give_no_growth": {"left_on_each_nm2": {"Al*": 13, "Al(CH3)*": 7.9, "CCC*": 5.3}}}, "RPBE": {"outcomes": {"50 to 125 °C": "no growth of RuAl, with solid C favoured", "150 °C": "no growth of RuAl, with solid C favoured; the co-reactant by itself, from the clean face, goes on depositing its own metal", "175 to 225 °C": "the cycles deposit an excess of the co-reactant's metal, with solid C favoured; the co-reactant by itself, from the clean face, goes on depositing its own metal", "250 to 650 °C": "no growth of RuAl, with solid C favoured"}, "°C": [100, 150, 200, 250, 300, 350, 400], "Ru in a cycle": [0, 0, 0, 0, 0, 0, 0], "Al in a cycle": [0, 0.35, 10, 0, 0, 0, 0], "Ru from the precursor alone, with no sink for its carbon": [0.017, 0, 0, 0, 0.0062, 0.0097, 0], "Ru from the precursor alone, if its residues can form solids, and its carbon graphite, with no barrier": [0.021, 0.26, 1.2, 7.1, 44, 220, 910], "atoms from AlH(CH3)2 alone, in one dose after a long exposure of the clean face": [0, 0.35, 10, 0, 0, 0, 0], "still_changing_in_the_last_cycle": "125 °C", "C left in broken ligands by its first dose": [5.1, 5.4, 6.4, 8.5, 6.3, 4.8, 4.5], "at_400_°C_where_the_cycles_give_no_growth": {"left_on_each_nm2": {"Al*": 13, "Al(CH3)*": 7.9, "CCC*": 5.3}}}, "rev-vdW-DF2, if every adsorbate crowds every other": {"50 to 275 °C": "no growth of RuAl, with solid C favoured", "300 to 350 °C": "no growth of RuAl, with solid C favoured; the co-reactant by itself, from the clean face, goes on depositing its own metal", "375 °C": "the cycles deposit an excess of the co-reactant's metal, with solid C favoured; the co-reactant by itself, from the clean face, goes on depositing its own metal", "400 to 500 °C": "the cycles deposit an excess of the co-reactant's metal; the co-reactant by itself, from the clean face, goes on depositing its own metal", "525 to 650 °C": "the cycles deposit an excess of the co-reactant's metal, with solid C favoured; the co-reactant by itself, from the clean face, goes on depositing its own metal"}}, "one_simulated_cycle": {"about": "Cycle 100 of rev-vdW-DF2's simulation at 400 °C, on each nm². Only the largest amounts are given.", "doses": [{"dose": "Ru(tmm)(CO)3", "gases_given_off_less_taken_up": {}, "left_after_its_purge": {"Al*": 14, "Al(CH3)*": 7.9, "CCC*": 5.4}, "change_in_solids": {}}, {"dose": "AlH(CH3)2", "gases_given_off_less_taken_up": {}, "left_after_its_purge": {"Al*": 14, "Al(CH3)*": 7.9, "CCC*": 5.4}, "change_in_solids": {}}]}, "simulated_window_up_to_400_°C": {"rev-vdW-DF2": "none", "r²SCAN+rVV10": "none", "optB88-vdW": "none", "RPBE": "none", "agreement": "No functional has one.", "rev-vdW-DF2, if every adsorbate crowds every other": "none"}}